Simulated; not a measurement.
{"formula": "Ca6In2NS", "space_group": "Fm-3m", "property": "relaxed structure and formation energy", "method": {"name": "r²SCAN+rVV10", "program": "dft", "known_error": "On compounds with a large volume per atom in our tests, it missed measured formation enthalpies by 0.06 eV per atom and volumes by 1.7% on average. Its competing phases and elements may have used any of our builds. Put on one zero, their energies agreed within 0.13 meV per atom in nine of ten, but about one magnetic run in fifty ended in another state."}, "notes": ["A learned potential took the relaxation's first steps, and DFT finished it. No distortion of lower symmetry was looked for, except any that an order of spins or orbitals brings, so the crystal may be unstable against one.", "The hull is built from a list of measured and predicted phases of these elements, in the same method. Most of those were relaxed by a learned potential and then loosely by DFT, which in a few left the potential's cell as it was.", "Our list of phases has no other structure of this formula, so none was compared.", "Its gap is called direct or indirect in the zone of the magnetic cell, which is twice as large as the crystal's primitive cell and folds its bands.", "r²SCAN+rVV10 can choose the wrong magnetic order, or give one to a crystal that really has none."], "caution": "Some of these results are doubtful; see the notes after them.", "values": {"formation_energy_eV_per_atom": -1.034, "energy_above_hull_meV_per_atom": 47, "cohesive_energy_eV_per_atom": 3.68, "band_gap_eV": 0.32, "gap_is_direct": true, "least_direct_gap_eV": 0.32, "density_g_per_cm3": 3.21, "volume_Å3_per_atom": 26.73, "magnetic_order": "antiferromagnetic", "kind_of_order_is_decided_in_this_method": true, "net_moment_μB_per_formula_unit": 0.0, "dimensions_of_bonding": 3, "is_polar": false, "nearest_neighbours_Å": {"Ca–N": 2.4, "Ca–S": 2.72, "Ca–In": 3.62}, "neighbours": {"Ca": "1 N at 2.40 Å, 1 S at 2.72 Å (N–Ca–S 180°), 4 Ca at 3.39 Å and 4 In at 3.62 Å", "In": "12 Ca at 3.62 Å [cuboctahedron]", "N": "6 Ca at 2.40 Å [NCa₆ octahedron]", "S": "6 Ca at 2.72 Å [SCa₆ octahedron]"}, "lowest_mixture_of_other_formulas": [{"formula": "Ca6In2N", "space_group": "Fm-3m", "share_of_atoms": 0.45, "formation_energy_eV_per_atom": -0.662, "structure_is_from": "Alexandria"}, {"formula": "Ca4In2N", "space_group": "I4_1/amd", "share_of_atoms": 0.35, "formation_energy_eV_per_atom": -0.817, "structure_is_from": "the Materials Project"}, {"formula": "CaS", "space_group": "Fm-3m", "share_of_atoms": 0.2, "formation_energy_eV_per_atom": -2.485, "structure_is_from": "the Materials Project"}], "energy_above_that_mixture_meV_per_atom": 47}, "structure": {"cell": {"a": 10.226}, "sites": [["Ca", "24e", 0.2342, 0, 0], ["In", "8c", 0.25, 0.25, 0.25], ["N", "4a", 0, 0, 0], ["S", "4b", 0.5, 0.5, 0.5]], "relaxed_in": "r²SCAN+rVV10", "before_relaxation": {"source": "a calculated one from the Alexandria database", "space_group": "Fm-3m", "cell": {"a": 10.309}, "sites": [["Ca", "24e", 0.2344, 0, 0], ["In", "8c", 0.25, 0.25, 0.25], ["N", "4a", 0, 0, 0], ["S", "4b", 0.5, 0.5, 0.5]]}}, "notes_on_the_results": {"notes": ["The formation energy is relative to fcc Ca, fcc In, N₂ molecules and orthorhombic S₈.", "In its magnetic order, a distortion strains the crystal by up to 0.3% and shifts atoms by up to 0.01 Å, which is averaged out in the structure that is given.", "In r²SCAN+rVV10, a gap as narrow as this crystal's is often half the real one, or less."]}, "run_times": {"relaxation_and_ground_state": ["The learned potential PET-MAD, first guess at the structure, which DFT may not use (10 atoms): 10 s on 4 vCPUs (Intel Xeon).", "r²SCAN+rVV10 single point, 9 runs (10 atoms): from 5 s (5×5×5 k-mesh, light settings) to 23 s (7×7×7 k-mesh, spin-polarised) on 4 vCPUs, summing to 2.0 min.", "r²SCAN+rVV10 single point, 6 runs (spin-polarised): from 9 s (20 atoms, 64 k-points, light settings) to 21 s (40 atoms, 32 k-points, light settings) on 16 vCPUs (AMD EPYC), summing to 74 s.", "r²SCAN+rVV10 relaxation, 3 runs (spin-polarised, 5 steps): from 11 s (10 atoms, 5×5×5 k-mesh) to 18 s (20 atoms, 32 k-points) on 16 vCPUs (AMD EPYC), summing to 40 s.", "r²SCAN+rVV10 single point with band energies, 3 runs (20 atoms, 108 k-points, spin-polarised): from 17 s (bands at 23 k-points) to 39 s (bands at 37 k-points) on 16 vCPUs, summing to 76 s.", "Together these used 59 vCPU-minutes."]}}